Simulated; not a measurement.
{"formula": "Hf2VPd", "space_group": "P4/mmm", "property": "relaxed structure and formation energy", "method": {"name": "r²SCAN", "program": "dft", "known_error": "On magnetic metals in our tests, it missed measured formation enthalpies by 0.08 eV per atom and volumes by 2% on average. Its competing phases and elements may have used any of our builds. Put on one zero, their energies agreed within 0.13 meV per atom in nine of ten, but about one magnetic run in fifty ended in another state."}, "notes": ["A learned potential took the relaxation's first steps, and DFT finished it. No distortion of lower symmetry was looked for, except any that an order of spins or orbitals brings, so the crystal may be unstable against one.", "The values with spin–orbit coupling rest on a further run, with no atom moved and the spins started along c. All the others leave it out.", "The hull is built from a list of measured and predicted phases of these elements, in the same method. Most of those were relaxed by a learned potential and then loosely by DFT, which in a few left the potential's cell as it was.", "In our tests the cohesive energies of 22 transition metals missed by 0.4 eV per atom on average, and a compound carries its elements' errors in proportion.", "The states at the Fermi level are averaged over about 0.1 eV.", "The formation energy is relative to hcp Hf, bcc V and fcc Pd (ferromagnetic in r²SCAN, unlike the real metal; the moments lower that metal by about 10 meV per Pd atom).", "Our list of phases has no other structure of this formula, so none was compared.", "A non-collinear magnetic order, of which none was calculated, may be lower.", "r²SCAN can give a metal moments that are too large, or that the real one lacks, and can choose the wrong order."], "caution": "Some of these results are doubtful; see the notes after them.", "structure": {"cell": {"a": 3.318, "c": 6.542}, "sites": [["Hf", "2g", 0, 0, 0.246], ["V", "1c", 0.5, 0.5, 0], ["Pd", "1d", 0.5, 0.5, 0.5]], "relaxed_in": "r²SCAN", "before_relaxation": {"source": "a calculated one from the Alexandria database", "space_group": "P4/mmm", "cell": {"a": 3.257, "c": 6.745}, "sites": [["Hf", "2g", 0, 0, 0.2405], ["V", "1c", 0.5, 0.5, 0], ["Pd", "1d", 0.5, 0.5, 0.5]]}}, "values": {"formation_energy_eV_per_atom": -0.374, "energy_above_hull_meV_per_atom": 12, "cohesive_energy_eV_per_atom": 5.75, "band_gap_eV": 0.0, "states_at_fermi_level_per_eV_per_atom": 0.83, "unenhanced_sommerfeld_coefficient_mJ_per_K2_per_mol_of_atoms": 1.95, "density_g_per_cm3": 11.86, "volume_Å3_per_atom": 18.01, "magnetic_order": "antiferromagnetic", "kind_of_order_is_decided_in_this_method": true, "net_moment_μB_per_formula_unit": 0.0, "formation_energy_with_spin_orbit_eV_per_atom": -0.379, "band_gap_with_spin_orbit_eV": 0.0, "states_at_fermi_level_with_spin_orbit_per_eV_per_atom": 0.82, "dimensions_of_bonding": 3, "is_polar": false, "nearest_neighbours_Å": {"Hf–V": 2.85, "Hf–Pd": 2.88}, "neighbours": {"Hf": "4 V at 2.85 Å, 4 Pd at 2.88 Å and 6 Hf (1 at 3.22 and 5 at 3.32 Å)", "V": "8 Hf at 2.85 Å, 2 Pd at 3.27 Å and 4 V at 3.32 Å", "Pd": "8 Hf at 2.88 Å, 2 V at 3.27 Å and 4 Pd at 3.32 Å"}, "lowest_mixture_of_other_formulas": [{"formula": "Hf2Pd", "space_group": "I4/mmm", "share_of_atoms": 0.75, "formation_energy_eV_per_atom": -0.514, "structure_is_from": "the Materials Project"}, {"formula": "V", "share_of_atoms": 0.25}], "energy_above_that_mixture_meV_per_atom": 12}, "notes_on_the_results": {"notes": ["In its magnetic order, a distortion strains the crystal by up to 0.3% and shifts atoms by up to 0.04 Å, which is averaged out in the structure that is given."]}, "run_times": {"relaxation_and_ground_state": ["The learned potential PET-OMat, first guess at the structure, which DFT may not use (4 atoms): 10 s on 4 vCPUs (AMD EPYC).", "r²SCAN single point, 10 runs: from 7 s (4 atoms, 128 k-points, spin-polarised) to 29 s (8 atoms, 216 k-points, spin-polarised, light settings) on 4 vCPUs (AMD EPYC), summing to 2.8 min.", "r²SCAN single point, 4 runs (spin-polarised): from 13 s (16 atoms, 128 k-points, light settings) to 84 s (16 atoms, 864 k-points) on 16 vCPUs (AMD EPYC), summing to 3.1 min.", "r²SCAN relaxation (4 atoms, 512 k-points, spin-polarised, 6 steps): 40 s on 4 vCPUs (AMD EPYC).", "r²SCAN relaxation, 3 runs (spin-polarised): from 23 s (8 atoms, 256 k-points, 6 steps) to 46 s (16 atoms, 128 k-points, 5 steps) on 16 vCPUs (AMD EPYC), summing to 96 s.", "r²SCAN single point with band energies (16 atoms, 864 k-points, bands at 150 k-points, spin-polarised): 2.0 min on 16 vCPUs (AMD EPYC).", "r²SCAN single point with density of states (16 atoms, 90 k-points, 720-point k-mesh for the density of states, spin-polarised): 47 s on 16 vCPUs (AMD EPYC).", "r²SCAN+SOC single point with density of states (16 atoms, 90 k-points, 720-point k-mesh for the density of states): 2.9 min on 16 vCPUs (AMD EPYC).", "Together these used 3.0 vCPU-hours."]}}